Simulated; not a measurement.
{"formula": "BaPdV2O8", "space_group": "P-3", "property": "band gap under pressure", "method": {"name": "r²SCAN, from cells of slightly less and more volume with the shape and atoms relaxed, at 0 K", "program": "dft", "known_error": "In our tests of r²SCAN on nine mostly stiff crystals without moments, the gap's dE/d ln V was on average 1.0 eV from the measured one and its dE/dP 7 meV per GPa, though a soft crystal's error per GPa can be many times that."}, "notes": ["The remaining notes are on the crystal's structure and ground state.", "In our tests on thirteen oxides of pentavalent V, the gap in r²SCAN was from 13% narrower than the measured one to 30% wider, and more often wider."], "caution": "Some of these results are doubtful; see the notes after them.", "structure": {"cell": {"a": 5.148, "c": 7.414}, "sites": [["Ba", "1a", 0, 0, 0], ["Pd", "1b", 0, 0, 0.5], ["V", "2d", "1/3", "2/3", 0.2785], ["O", "2d", "1/3", "2/3", 0.0553], ["O", "6g", 0.0368, 0.3176, 0.3366]], "relaxed_in": "r²SCAN", "starting_structure": "a calculated one from the Alexandria database"}, "values": {"gap_slope_with_pressure_meV_per_GPa": 19.7, "gap_slope_with_log_volume_eV": -0.86, "least_direct_gap_slope_with_log_volume_eV": -0.8, "hydrostatic_bulk_modulus_GPa": 43.5}, "ground_state": {"method": "r²SCAN", "program": "dft", "energy_above_hull_meV_per_atom": 23, "band_gap_eV": 2.1, "magnetic_order": "none"}, "notes_on_the_results": {"notes": ["With 2% less and more volume (steps of 0.02 in ln V), and the shape and atoms relaxed, the pressure changes by +0.92 and −0.82 GPa, which is a bulk modulus of 43.5 GPa. Each 1% of volume changes a by 0.40% and c by 0.20%.", "The r²SCAN gap changes by +17 meV when squeezed and by −17 meV when stretched, so dE/d ln V is −0.86 eV and dE/dP is 19.7 meV per GPa.", "The least direct gap changes by +16 meV when squeezed and by −16 meV when stretched, so its dE/d ln V is −0.80 eV and its dE/dP is 18.5 meV per GPa.", "A slope of under 1 eV in the volume is within the method's error, so even its sign is unsure."]}, "run_times": {"this_property": ["r²SCAN relaxation in a fixed cell, 7 runs (12 atoms, 245 k-points): from 7 s (1 step) to 16 s (6 steps) on 16 vCPUs (AMD EPYC), summing to 66 s.", "r²SCAN single point with band energies, 3 runs (12 atoms, bands at 53 k-points): from 12 s (48 k-points) to 14 s (75 k-points) on 4 vCPUs (AMD EPYC), summing to 39 s.", "Together these used 20 vCPU-minutes."]}}